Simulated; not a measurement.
{"series": "Capture at the levels of Li_Ga–Zn_Ga in wurtzite GaN", "what_changes": "the charge", "about": "These values are gathered from the members' own records, and the series may have further members that aren't given here. A pair of members is compared in the methods that have both. The methods disagree on it if two put it in opposite orders, each by more than any stated margin, and it's otherwise too close to tell if one is within that margin. Signs are counted likewise. A percentage is null where the mean size is within the margin. Agreement between methods doesn't show that they're right.", "quantities": [{"quantity": "the level above the valence band, in eV", "methods_and_checks": ["DFT, in supercells of 120 to 224 sites, with the screened hybrid HSE06, r²SCAN with 1/ε∞ of exact exchange (DD-r²SCAN), the middle-range hybrid HISS and plain r²SCAN. Each has its own band edges and its own curves, along the line between the two charges' minima. A small v is a vacancy. HSE06's levels passed their lab check, missing 55 measured ones, mostly in Si, Ge and GaN, by 0.13 eV on average (10% of the gap), while HISS's and r²SCAN's failed it. HSE06's differences within a host missed by 0.14 eV, nearly their own mean size, its only three in oxides were about 0.4 eV too shallow, and no gate oxide or silicon nitride was checked."], "members": [{"member": "(+1/0)", "HSE06": 0.59, "DD-r²SCAN": 0.83, "HISS": 0.94, "r²SCAN": 0.07}, {"member": "(-1/-2)", "note": "Its own record has further notes.", "HSE06": 1.03, "DD-r²SCAN": 1.31, "HISS": 1.44}, {"member": "(-2/-3)", "note": "Its own record has further notes.", "DD-r²SCAN": 2.3, "HISS": 2.46, "r²SCAN": 1.54}]}, {"quantity": "the mean of the two charges' relaxation energies, in eV", "methods_and_checks": ["DFT, in supercells of 120 to 224 sites, with the screened hybrid HSE06, r²SCAN with 1/ε∞ of exact exchange (DD-r²SCAN), the middle-range hybrid HISS and plain r²SCAN. Each has its own band edges and its own curves, along the line between the two charges' minima. A small v is a vacancy. These missed their lab check: 20 in HSE06, mostly in GaN, were too large by 0.17 eV on average (53% of their mean), as an offset and not a factor, though changes within a host were good to 28%."], "members": [{"member": "(+1/0)", "note": "HSE06's and r²SCAN's rest on an extended curve.", "DD-r²SCAN": 0.96, "HISS": 1.1, "r²SCAN": 0.77}, {"member": "(-1/-2)", "note": "Its own record has further notes. HSE06's and DD-r²SCAN's rest on an extended curve.", "HSE06": 0.66, "HISS": 0.85, "r²SCAN": 0.22}, {"member": "(-2/-3)", "note": "Its own record has further notes.", "HSE06": 0.68, "DD-r²SCAN": 0.71, "r²SCAN": 0.5}]}, {"quantity": "the classical barrier to capturing an electron, in eV, where the level is in the gap and the curves give one under 2.5", "methods_and_checks": ["DFT, in supercells of 120 to 224 sites, with the screened hybrid HSE06, r²SCAN with 1/ε∞ of exact exchange (DD-r²SCAN), the middle-range hybrid HISS and plain r²SCAN. Each has its own band edges and its own curves, along the line between the two charges' minima. A small v is a vacancy. These missed their lab check: half of 16 in HSE06 were 0.12 to 2.3 eV where the measured activation energy is under 0.09, so a high one doesn't show that the real capture is slow."], "members": [{"member": "(+1/0)"}, {"member": "(-1/-2)", "note": "Its own record has further notes. HSE06's, DD-r²SCAN's, HISS's and r²SCAN's rest on an extended curve."}, {"member": "(-2/-3)", "note": "Its own record has further notes.", "HSE06": 0.07, "r²SCAN": 0.03}]}, {"quantity": "the classical barrier to capturing a hole, in eV, where the level is in the gap and the curves give one under 2.5", "methods_and_checks": ["DFT, in supercells of 120 to 224 sites, with the screened hybrid HSE06, r²SCAN with 1/ε∞ of exact exchange (DD-r²SCAN), the middle-range hybrid HISS and plain r²SCAN. Each has its own band edges and its own curves, along the line between the two charges' minima. A small v is a vacancy. These missed their lab check: half of 16 in HSE06 were 0.12 to 2.3 eV where the measured activation energy is under 0.09, so a high one doesn't show that the real capture is slow."], "members": [{"member": "(+1/0)", "note": "HSE06's, DD-r²SCAN's and r²SCAN's rest on an extended curve.", "HSE06": 0.03, "DD-r²SCAN": 0.0, "HISS": 0.0}, {"member": "(-1/-2)", "note": "Its own record has further notes. HSE06's, DD-r²SCAN's, HISS's and r²SCAN's rest on an extended curve."}, {"member": "(-2/-3)", "note": "Its own record has further notes. HSE06's, DD-r²SCAN's and HISS's rest on an extended curve."}]}]}